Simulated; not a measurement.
{"material": "amorphous Si₆₈N₂₄O₈ at 2.502 g/cm³", "nominal_atomic_percent": {"N": 24.0, "O": 8.0, "Si": 68.0}, "how_its_cells_were_made": "Learned potentials (NEPs) cooled 6 melts of about 100 atoms (starting temperature 3100 to 3900 K) at 5.4 to 27 K/ps, at the stated density. Of several coolings of each, the amorphous one of lowest energy was annealed by the learned potential PET-MAD. The amorphous ones were 6 from NEP89. VASP, in r²SCAN+rVV10 without spin, then relaxed each glass's atoms at 0 K. Springs hindered gas molecules from forming while it was hot. The density is an input. So fast a quench leaves far more dangling bonds than a real film has, and the composition may really crystallise or unmix.", "cell": "Number 1 of 6. One cell's values scatter about the glass's.", "atoms_in_the_cell": {"N": 24, "O": 8, "Si": 68}, "structure": {"method": "A learned potential's quench, last relaxed in r²SCAN+rVV10 by our DFT code.", "cubic_cell_side_angstrom": 11.636, "positions_angstrom": {"N": [[5.77, 6.41, 9.31], [3.47, 9.01, 6.22], [8.47, 4.21, 7.87], [4.12, 7.55, 3.93], [2.15, 7.08, 1.76], [3.53, 6.16, 6.35], [1.06, 10.41, 6.2], [1.85, 0.18, 3.91], [5.92, 7.66, 6.38], [10.65, 5.93, 7.62], [11.26, 2.93, 8.2], [3.65, 3.26, 6.34], [0.81, 7.28, 9.18], [5.92, 4.97, 7.26], [1.72, 8.89, 3.99], [10.53, 8.82, 7.39], [1.18, 4.56, 6.55], [11.13, 0.12, 7.85], [1.76, 6.03, 4.25], [1.32, 1.64, 6.35], [3.66, 0.23, 6.11], [1.09, 7.52, 6.42], [8.12, 7.08, 7.9], [1.78, 3.17, 4.14]], "O": [[6.71, 11.33, 3.7], [9.17, 0.72, 3.86], [7.78, 0.88, 6.07], [8.52, 10.38, 2.19], [9.42, 11.63, 0.13], [10.28, 1.81, 5.93], [8.05, 1.37, 1.77], [9.88, 10.8, 5.77]], "Si": [[7.39, 8.19, 5.41], [2.43, 7.4, 3.42], [1.98, 3.16, 5.86], [4.64, 10.68, 9.05], [8.32, 10.58, 8.87], [2.43, 4.42, 11.0], [3.67, 9.0, 10.56], [5.03, 8.63, 2.81], [4.26, 0.22, 0.6], [0.86, 5.63, 9.85], [11.58, 2.18, 1.65], [9.15, 5.61, 10.83], [8.27, 6.66, 1.08], [1.4, 4.64, 3.27], [0.12, 4.56, 7.93], [2.31, 0.66, 10.79], [1.97, 0.19, 5.66], [4.53, 10.39, 6.49], [4.93, 5.32, 1.89], [0.17, 9.98, 1.36], [1.46, 8.44, 10.3], [3.81, 1.25, 9.08], [6.42, 6.71, 7.73], [11.56, 7.44, 7.68], [10.48, 11.61, 9.48], [1.84, 6.04, 5.95], [1.87, 1.76, 3.08], [6.11, 11.39, 10.78], [4.32, 7.59, 5.7], [9.24, 8.31, 11.27], [0.82, 7.75, 0.79], [4.13, 1.92, 2.18], [5.59, 7.67, 10.56], [11.08, 10.39, 6.82], [6.04, 7.18, 1.19], [7.46, 4.21, 6.46], [9.27, 0.65, 5.46], [4.33, 3.29, 10.26], [1.81, 10.31, 2.94], [6.77, 0.81, 8.77], [5.76, 4.63, 9.11], [8.73, 8.69, 7.35], [1.8, 8.95, 5.73], [1.04, 2.53, 11.27], [4.52, 4.76, 6.12], [9.12, 5.74, 8.42], [4.39, 1.7, 6.87], [11.02, 4.43, 2.12], [5.6, 4.82, 4.06], [11.41, 1.64, 7.11], [5.36, 3.37, 0.73], [5.85, 2.5, 3.76], [9.02, 3.26, 10.92], [6.09, 9.97, 4.46], [3.61, 9.79, 1.34], [11.21, 5.83, 0.2], [10.86, 2.34, 9.83], [7.27, 9.34, 10.58], [9.58, 10.15, 0.93], [8.76, 4.91, 2.64], [9.49, 1.51, 0.73], [7.73, 5.74, 4.61], [6.59, 2.04, 5.91], [8.05, 0.08, 2.91], [0.63, 10.61, 10.72], [7.62, 3.16, 9.09], [2.68, 5.39, 1.47], [7.29, 3.03, 2.03]]}}, "density": {"method": "It's an input.", "g_per_cm3": 2.5}, "pressure": {"method": "The static pressure at that density, in r²SCAN+rVV10 by our DFT code.", "known_error": "It was within 1.5 GPa of VASP's in 19 films. It depends on the quench, and isn't a prediction of a deposited film's stress.", "gpa": -0.6}, "thermal_conductivity": {"method": "Calculated by the harmonic theory of Allen and Feldman, in r²SCAN+rVV10 without spin, by our plane-wave PAW DFT code. That relaxed the cell's atoms again at its volume, to 0.003 eV/Å, and found its force constants by perturbation theory, at 500 eV and the k-point (¼, ¼, ¼). They were interpolated to 4×4×4 wavevectors, with the long-ranged forces of the Born charges. A mode's diffusivity sums its couplings to the others by the heat flux, and we gave that sum's delta function a Gaussian's standard deviation of 1.3 meV, which is four spacings of the lower half of the modes. The modes have Bose–Einstein statistics, and the structure is frozen at every temperature. Anharmonicity, the long free paths of sound waves, any electrons' heat and a film's interfaces are left out.", "known_error": "It failed its check, and can read far too low. For 17 films of silicon nitride, silicon and carbon at room temperature, it gave a median 0.7 of the measured value, and 0.4 to 1.0 for eight in ten. It told them apart no better than one constant does. Hydrogenated silicon came out at a third of the measured value, and a bulk diamond-like carbon at under a tenth. Three carbon films read 0.8 to 1.5 at room temperature, and 0.4 to 0.9 at 100 K.", "cautions": ["Some of these results are doubtful; see the notes after them."], "at_300_k_w_per_m_k": 0.85, "along_x_y_and_z_at_300_k_w_per_m_k": [0.748, 1.09, 0.709], "by_temperature_w_per_m_k": {"100 K": 0.423, "150 K": 0.602, "200 K": 0.719, "250 K": 0.797, "300 K": 0.85, "400 K": 0.914, "500 K": 0.95, "600 K": 0.971}, "notes_on_the_results": {"cautions": ["In this cell, halving or doubling the Gaussian changes the value at 100 K by 14%."]}}, "dielectric_response": {"method": "Perturbation theory in r²SCAN+rVV10 by our DFT code, on a shifted 2×2×2 mesh, with the ions' part from the harmonic modes at Γ. One soft mode can dominate that part in a cell.", "known_error": "These weren't checked against measurements, and defect levels in a quenched cell's gap can inflate them. In 16 cells the electronic constant was a median 7% above that of a method in VASP, and the static one 11%.", "electronic_dielectric_constant": 10.7, "static_dielectric_constant": 13.9, "mean_born_charges_e": {"N": -3.06, "O": -2.54, "Si": 1.38}}, "run_times": ["r²SCAN+rVV10 relaxation, perturbation theory with a field and Allen–Feldman sums in our DFT code (100 atoms): 748 s on 16 vCPUs (AMD EPYC)."]}